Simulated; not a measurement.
{"formula": "AgAlP2S6", "space_group": "C2", "property": "phonon spectrum", "method": {"name": "harmonic phonons by finite displacements in r²SCAN+rVV10", "program": "The DFT code for the forces and phonopy 4.13 for the dynamical matrices, with our own scripts for the force constants, their interpolation and the sums", "known_error": "In our tests of r²SCAN on insulators without moments, the highest optical frequency at Γ, without any longitudinal shift, was typically 1.3% from the measured one (91 crystals) and the entropy at 298 K 1.2% (62), with nine in ten within about 6 and 4%, but one soft polar mode was 30% too low. Those tests had phonopy's usual interpolation, and not this one, which hasn't been tested against measurement. It's least sure for the softest sound waves, which it can make too stiff or too soft, and so for the displacements, above all in layers, chains or molecules."}, "notes": ["The force constants are from frozen waves at 6 distinct wavevectors, on a superlattice that is at least 12 Å across. One further wave was calculated apart, and the interpolation doesn't use it.", "The LO–TO splitting is from Born charges and ε∞ found by perturbation theory with r²SCAN.", "The optical frequencies at Γ are without the shift of the longitudinal modes.", "The sums over the modes are given whether or not the crystal survives to each temperature, and leave out anharmonicity and thermal expansion.", "An instability between the calculated wavevectors could be missed, as could a weak one to a uniform strain.", "The Debye temperature is that of a Debye spectrum with the same mean frequency, and can lie far from the usual one, which rests on the sound waves.", "Wavevectors q are in the reciprocal axes of the conventional cell. After ≡ comes the shortest equivalent one.", "The remaining notes are on the crystal's structure and ground state.", "r²SCAN+rVV10 puts Cu's and Ag's filled d levels too high, so such a compound's gap is typically 0.6 to 1.1 eV too narrow, and can close."], "caution": "Some of these results are doubtful; see the notes after them.", "structure": {"cell": {"a": 6.016, "b": 10.429, "c": 6.762, "beta": 106.75}, "sites": [["Ag", "2a", 0, 0, 0], ["Al", "2a", 0, 0.666, 0], ["P", "4c", 0.0554, 0.3334, 0.1697], ["S", "4c", 0.2134, 0.506, 0.2516], ["S", "4c", 0.2265, 0.6803, 0.7514], ["S", "4c", 0.2549, 0.8131, 0.249]], "relaxed_in": "r²SCAN+rVV10", "starting_structure": "a calculated one, made by putting other elements into a structure from the Materials Project or the Crystallography Open Database and relaxing it with the learned potential PET-OMat"}, "values": {"has_imaginary_modes": false, "highest_frequency_cm-1": 592, "optical_frequencies_at_gamma_cm-1": [41, 70, 72, 114, 114, 165, 183, 187, 202, 206, 220, 221, 238, 239, 269, 269, 272, 291, 293, 374, 377, 453, 552, 552, 557, 558, 561], "highest_longitudinal_frequency_at_gamma_cm-1": 584, "frequencies_at_zone_boundary_cm-1": {"q = (0, 0, 1/2)": [25, 26, 34, 69, 72, 73, 111, 112, 167, 185, 185, 199, 206, 220, 222, 238, 241, 261, 270, 270, 290, 295, 377, 383, 462, 550, 553, 557, 558, 563], "q = (1, 0, 1/2) ≡ (0, 1, 1/2)": [32, 57, 59, 93, 98, 115, 142, 156, 166, 172, 186, 196, 198, 211, 225, 230, 246, 256, 272, 277, 303, 304, 339, 370, 442, 559, 562, 565, 573, 583], "q = (1/2, 1/2, 1/2)": [32, 58, 59, 88, 90, 121, 137, 158, 166, 174, 182, 198, 199, 213, 223, 230, 244, 256, 268, 278, 307, 310, 336, 371, 442, 559, 562, 565, 576, 584], "q = (1, 0, 0) ≡ (0, 1, 0)": [33, 56, 60, 80, 88, 118, 142, 159, 165, 176, 182, 196, 202, 214, 223, 238, 240, 257, 268, 279, 305, 312, 335, 370, 441, 559, 560, 562, 575, 592], "q = (1/2, 1/2, 0)": [33, 57, 59, 84, 89, 122, 145, 157, 167, 174, 183, 196, 201, 211, 223, 233, 243, 260, 268, 279, 303, 313, 336, 370, 442, 559, 561, 566, 572, 588]}, "dispersion_cm-1": {"(ζ, 0, 0)": {"ζ = 0": [0, 0, 0, 41, 71, 72, 114, 115, 165, 187, 192, 202, 206, 221, 222, 239, 244, 269, 272, 274, 291, 322, 374, 377, 454, 552, 555, 558, 561, 579], "ζ = 1/2*": [33, 55, 58, 82, 116, 119, 132, 151, 165, 174, 178, 200, 204, 213, 220, 238, 240, 265, 268, 282, 296, 315, 336, 369, 442, 558, 560, 565, 576, 584], "ζ = 1": [33, 56, 60, 80, 88, 118, 142, 159, 165, 176, 182, 196, 202, 214, 223, 238, 240, 257, 268, 279, 305, 312, 335, 370, 441, 559, 560, 562, 575, 592]}, "(0, ζ, 0)": {"ζ = 0": [0, 0, 0, 41, 70, 74, 114, 116, 165, 183, 196, 203, 206, 220, 223, 239, 245, 269, 269, 276, 293, 322, 374, 377, 453, 552, 553, 557, 561, 584], "ζ = 1/2*": [21, 48, 55, 61, 83, 110, 131, 131, 158, 174, 185, 204, 205, 224, 225, 236, 236, 263, 270, 279, 295, 317, 358, 374, 446, 556, 557, 561, 566, 588], "ζ = 1": [33, 56, 60, 80, 88, 118, 142, 159, 165, 176, 182, 196, 202, 214, 223, 238, 240, 257, 268, 279, 305, 312, 335, 370, 441, 559, 560, 562, 575, 592]}, "(0, 0, ζ)": {"ζ = 0": [0, 0, 0, 42, 70, 72, 114, 114, 166, 183, 187, 202, 206, 221, 221, 239, 239, 269, 269, 272, 291, 293, 377, 383, 462, 552, 552, 557, 558, 561], "ζ = 1/4*": [17, 19, 31, 54, 70, 73, 112, 114, 166, 184, 187, 200, 206, 221, 221, 239, 240, 265, 269, 271, 290, 294, 377, 383, 462, 551, 552, 557, 558, 562], "ζ = 1/2": [25, 26, 34, 69, 72, 73, 111, 112, 167, 185, 185, 199, 206, 220, 222, 238, 241, 261, 270, 270, 290, 295, 377, 383, 462, 550, 553, 557, 558, 563]}}, "density_of_states": {"bin_width_cm-1": 40, "percent_of_modes": [4, 9, 7, 9, 11, 16, 10, 8, 3, 4, 0, 3, 0, 5, 12]}, "mean_frequency_cm-1": 265, "mean_frequency_by_element_cm-1": {"Ag": 57, "Al": 253, "P": 409, "S": 254}, "debye_temperature_of_the_mean_frequency_K": 508, "widest_gap_cm-1": 88, "branch_groups": [{"branches": 17, "range_cm-1": [0, 246], "kinetic_energy_percent": {"S": 62, "Ag": 18, "P": 11}}, {"branches": 7, "range_cm-1": [256, 383], "kinetic_energy_percent": {"S": 72, "Al": 19}}, {"branches": 1, "range_cm-1": [441, 462], "kinetic_energy_percent": {"S": 69, "P": 28}}, {"branches": 5, "range_cm-1": [550, 592], "kinetic_energy_percent": {"P": 66, "S": 33}}], "zero_point_energy_meV_per_atom": 49.3, "vibrational_free_energy_meV_per_atom": {"50 K": 49, "100 K": 46, "200 K": 31, "298 K": 8, "600 K": -103, "1000 K": -308}, "vibrational_entropy_J_per_K_mol_atoms": {"50 K": 3.2, "100 K": 8.6, "200 K": 18.8, "298 K": 26.7, "600 K": 42.7, "1000 K": 55.0}, "isochoric_heat_capacity_J_per_K_mol_atoms": {"50 K": 5.0, "100 K": 11.2, "200 K": 18.2, "298 K": 21.2, "600 K": 23.8, "1000 K": 24.5}, "isochoric_specific_heat_at_298_K_J_per_g_K": 0.544, "mean_on_site_force_constant_N_per_m": {"Ag": 28, "Al": 116, "P": 371, "S": 154}, "rms_displacement_along_one_axis_at_298_K_Å": {"Ag": 0.19, "Al": 0.103, "P": 0.092, "S": 0.106}, "rms_displacement_along_one_axis_at_0_K_Å": {"Ag": 0.058, "Al": 0.056, "P": 0.046, "S": 0.053}, "rms_displacement_by_axis_at_298_K_Å": {"Ag": {"a": 0.144, "b": 0.142, "c": 0.253}, "Al": {"a": 0.093, "b": 0.094, "c": 0.118}, "P": {"a": 0.081, "b": 0.082, "c": 0.106}, "S": {"a": 0.098, "b": 0.098, "c": 0.117}}}, "ground_state": {"method": "r²SCAN+rVV10", "program": "dft", "energy_above_hull_meV_per_atom": 0, "magnetic_order": "none"}, "notes_on_the_results": {"notes": ["For the interpolation, each force constant, apart from the dipoles' part, which is summed by Ewald's method, is shared among its pair's periodic images, with weights that fall as the seventh power of their distance, and the shares are then adjusted to meet Born and Huang's conditions of rotational invariance and zero stress. That leaves the modes at the superlattice's own wavevectors as they were calculated.", "Calculated apart, the lowest mode is 12 cm⁻¹ at q = (0, 1/4, 0), where the interpolation gives 12.", "The zone's boundary is listed only where a wave doubles the cell. The softest mode there has 44% of its kinetic energy on S, 36% on Ag and 14% on P, and moves the atoms mostly along b. Ag moves furthest.", "The displacements are rough, since they rest on long waves that slide layers, chains or molecules past one another.", "The dispersion's lines are in the reciprocal axes of the conventional cell, and run from Γ up to the wave that doubles the primitive cell. A point with * is interpolated, which is least sure for the lowest branches, and can make a real mode imaginary, or an imaginary one real. At ζ = 0 the longitudinal modes have their shift for that direction."]}, "run_times": {"this_property": ["r²SCAN+rVV10 single point, 160 runs: from 6 s (10 atoms, 128 k-points) to 79 s (80 atoms, 25 k-points) on 16 vCPUs, summing to 47 min.", "r²SCAN DFPT permittivity and Born charges with their ground state (10 atoms, 100 k-points, further k-points of its own for the field's response): 20 s on 16 vCPUs (AMD EPYC).", "phonopy, phonon spectrum and thermal properties from given force constants (10 atoms): 4 s on 4 vCPUs (AMD EPYC).", "phonopy, phonon spectrum and thermal properties from given force constants (10 atoms): 34 s on 1 vCPU (Intel Xeon).", "phonopy, phonon density of states from given force constants (10 atoms): 13 s on 1 vCPU (Intel Xeon).", "phonopy, phonon dispersion from given force constants (10 atoms): 1 s on 1 vCPU (Intel Xeon).", "Together these used 13 vCPU-hours."]}}